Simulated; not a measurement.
{"formula": "BaAuScS3", "space_group": "P2_1/m", "property": "elastic stiffness", "method": {"name": "r²SCAN, from the stresses under strains of about 1% with the atoms relaxed, at 0 K", "program": "dft", "known_error": "In our tests of r²SCAN on semiconductors and insulators without moments, the bulk modulus was typically 6% from the measured one (167 crystals), and the shear modulus 4%, mostly too high (57). The strained cells have tetrahedra with Blöchl's correction."}, "notes": ["The constants are the independent ones, in Voigt's notation, with x along a and y in the plane of a and b.", "The first three moduli are a polycrystal's, as Hill's means of Reuss's and Voigt's bounds, and they give the sound speeds and the Debye temperature. The hydrostatic bulk modulus is a single crystal's, in the limit of zero pressure. The minimum conductivity is Cahill's estimate of what vibrations alone would carry in the same solid fully disordered, at high temperature, and isn't the crystal's.", "An elastically stable crystal can still have unstable vibrations.", "The values leave out spin–orbit coupling.", "The remaining notes are on the crystal's structure and ground state.", "The ground state's two gaps alone don't show whether spin–orbit coupling has inverted the bands."], "caution": "The crystal's structure or ground state is in some doubt; see the notes after the results.", "structure": {"cell": {"a": 8.078, "b": 3.964, "c": 9.141, "beta": 107.84}, "sites": [["Ba", "2e", 0.2206, 0.25, 0.2515], ["Au", "2e", 0.1189, 0.25, 0.5879], ["Sc", "2e", 0.6764, 0.25, 0.1566], ["S", "2e", 0.1093, 0.25, 0.8617], ["S", "2e", 0.5473, 0.25, 0.863], ["S", "2e", 0.7112, 0.25, 0.4526]], "relaxed_in": "r²SCAN", "starting_structure": "a calculated one from the Open Quantum Materials Database"}, "values": {"bulk_modulus_GPa": 57.8, "shear_modulus_GPa": 26.7, "young_modulus_GPa": 69.4, "poisson_ratio": 0.3, "elastically_stable": true, "elastic_constants_GPa": {"C11": 71.8, "C12": 35.8, "C13": 49.1, "C22": 115, "C23": 38.3, "C33": 94.9, "C44": 28.8, "C55": 21.6, "C66": 42.0, "C15": -7.5, "C25": 4.1, "C35": 3.0, "C46": 1.5}, "density_g_per_cm3": 5.67, "hydrostatic_bulk_modulus_GPa": 56.8, "bulk_modulus_bounds_GPa": [56.8, 58.7], "shear_modulus_bounds_GPa": [24.3, 29.1], "universal_anisotropy_index": 1.0, "bulk_over_shear_modulus": 2.17, "young_moduli_along_x_y_z_GPa": [39.6, 92.4, 56.9], "linear_compressibilities_along_x_y_z_per_TPa": [9.22, 4.45, 3.91], "longitudinal_sound_speed_km_per_s": 4.06, "transverse_sound_speed_km_per_s": 2.17, "mean_sound_speed_km_per_s": 2.42, "debye_temperature_K": 253, "minimum_lattice_thermal_conductivity_W_per_m_K": 0.57}, "ground_state": {"method": "r²SCAN", "program": "dft", "energy_above_hull_meV_per_atom": 102, "magnetic_order": "none"}, "notes_on_the_results": {"notes": ["The remaining notes are on the crystal's structure and ground state.", "In r²SCAN, a gap as narrow as this crystal's is often half the real one, or less."]}, "run_times": {"this_property": ["r²SCAN relaxation in a fixed cell for the elastic constants, 8 runs (12 atoms, 1,224 k-points): from 49 s to 1.7 min (both of those: 5 steps) on 16 vCPUs (AMD EPYC), summing to 9.7 min."]}}